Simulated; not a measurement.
{"formula": "HfS2", "space_group": "P6_3/mmc", "property": "doping limits", "method": {"name": "r²SCAN+rVV10 supercells of the charged native defects, at one k-point, corrected for their size, and set against HSE06's band edges", "program": "VASP 6.6.1, with our DFT code for the band edges and the permittivity, and pydefect 0.10.1 for the correction", "known_error": "Where two crystals' limits differed by 0.75 eV or more, the one with the lower value had reached the higher measured carrier density in 26 of 26 p-type pairs, mostly against three oxides, and 36 of 47 n-type ones, and in wide gaps the limits can be too hopeful by 0.7 eV or more."}, "notes": ["The limits are from vacancies of Hf and S; interstitial Hf and S; the antisites S on Hf and Hf on S. Net charges are in brackets, with any spin. With its electrons paired, each is taken at its usual charges, or, if it has none, at growing charges of both signs, up to one that is too great for it, and beyond 4 only as far as its ions' full charges lead. Unpaired electrons are tried where one of those states has a level for them. A listed state needn't be the defect's stable one anywhere in the gap, and at a high charge may include carriers that the host traps beside it. The supercell has 54 atoms, and its images lie 10.9 Å apart. There, at one mean-value k-point, away from Γ, VASP relaxed 37 defect structures with PBEsol, and then, with r²SCAN+rVV10, each defect's best at each charge that it held. A relaxation stops, often at its first step in the second functional, once it is predicted to gain under 4 meV more in the first or 8 meV in the second, and that gain is counted. One that runs out of steps may have up to 50 meV left. The size correction (after Kumagai and Oba) uses a static permittivity of 4 to 32 by axis.", "A limit is the Fermi level at which the first of these native defects costs nothing, and says nothing of whether a dopant dissolves or is shallow.", "The remaining notes are on the crystal's structure and ground state.", "The gap in r²SCAN+rVV10 is typically 20 to 30% too narrow, by our tests."], "caution": "The crystal's structure or ground state is in some doubt; see the notes after the results.", "values": {"host_band_gap_eV": 1.88, "p_type_limit_above_valence_band_eV": null, "n_type_limit_below_conduction_band_eV": null, "growth_for_these_limits": "the best for each doping"}, "structure": {"cell": {"a": 3.63, "c": 12.9}, "sites": [["Hf", "2a", 0, 0, 0], ["S", "4f", "1/3", "2/3", 0.1114]], "relaxed_in": "r²SCAN+rVV10", "starting_structure": "a calculated one from the Alexandria database"}, "ground_state": {"method": "r²SCAN+rVV10", "program": "our DFT code", "energy_above_hull_meV_per_atom": 26, "magnetic_order": "none"}, "notes_on_the_results": {"notes": ["Aligned by the mean electrostatic potential, HSE06's valence-band top lies 0.31 eV below r²SCAN+rVV10's, and its conduction-band bottom 0.19 eV above r²SCAN+rVV10's, whose gap is 1.37 eV with the supercell's settings. These values leave out spin–orbit coupling, which narrows the ground state's gap by 0.03 eV. The chemical potentials are bounded by the crystal's competing phases, calculated in our DFT code with r²SCAN+rVV10 at 0 K. Any lower form of its own formula is ignored.", "p-type limit: not settled, since the whole cell rearranged around Hf on S (6+), which might pin first. The structures that did settle put it at 0.99 eV or more, counted from the valence-band top into the gap. With the Fermi level at that value, interstitial Hf (4+) costs nothing. This is with chemical potentials, counted from the elements at 0 K, of −4.88 eV for Hf and −0.23 eV for S, in equilibrium with solid HfS₃ from the Materials Project.", "In that growth, with the Fermi level at the valence-band top, the formation energies, in the order in which the donors would pin it, are −3.95 eV for interstitial Hf (4+), 0.87 eV for the S vacancy (2+) and 2.43 eV for the S vacancy (+, spin 1/2). For Hf on S (2+) and Hf on S (4+) there is only a rough estimate from PBEsol, by which each would pin the Fermi level later. Interstitial Hf (4+) has 6 S at 2.58 Å.", "n-type limit: not settled, since the whole cell rearranged around one form of interstitial S (2−), which might pin first. The structures that did settle put it at −1.08 eV or more, counted from the conduction-band bottom into the gap. Only with the Fermi level at that value would the Hf vacancy (4−) cost nothing. This is with chemical potentials, counted from the elements at 0 K, of −2.11 eV for Hf and −1.61 eV for S, in equilibrium with solid Hf₁₃S₂₄ (structure by analogy). The limit depends on how stable solid Hf₁₃S₂₄ really is, for which only a predicted structure was used.", "In that growth, with the Fermi level at the conduction-band bottom, the formation energies, in the order in which the acceptors would pin it, are 4.34 eV for the Hf vacancy (4−), 2.35 eV for interstitial S (2−), 5.32 eV for the Hf vacancy (3−, spin 1/2), 5.67 eV for the Hf vacancy (2−, spin 1), 6.38 eV for S on Hf (2−), 3.20 eV for interstitial S (−, spin 1/2), 6.61 eV for S on Hf (−, spin 1/2) and 6.63 eV for the Hf vacancy (−, spin 3/2). Around the Hf vacancy (4−), its 6 nearest S (at first 2.54 Å away) move about 0.1 Å outwards.", "S on Hf (2+) and S on Hf (+) are left out, since each doesn't hold that charge here, and takes electrons from the valence band or from distant atoms. The S vacancy (2−), the S vacancy (−), S on Hf (4−), S on Hf (3−) and Hf on S (2−) are left out, since each doesn't hold that charge here, and gives electrons to the conduction band or to distant atoms. Whether a defect holds a charge was tested only in PBEsol or r²SCAN, so a state that is left out might be held with the Fermi level between r²SCAN's band edge and HSE06's. A hole or an electron in a wide orbital that is made of a band's own states is taken to move with that band's edge from r²SCAN to HSE06. The formation energies above include that change, which is 0.19 eV for the S vacancy (+, spin 1/2) and 0.19 eV for the Hf vacancy (3−, spin 1/2).", "The remaining notes are on the crystal's structure and ground state.", "The crystal lies 26 meV per atom above another structure of this formula, in space group P-3m1."]}, "run_times": {"this_property": ["Our DFT code, r²SCAN single point, 2 runs (6 atoms): 3 s (98 k-points) and 3 s (300 k-points) on 4 vCPUs (AMD EPYC).", "Our DFT code, r²SCAN single point with band energies, 3 runs (6 atoms): from 4 s (98 k-points, bands at 35 k-points) to 8 s (192 k-points, bands at 4 k-points) on 4 vCPUs (AMD EPYC), summing to 17 s.", "Our DFT code, HSE06 single point with band energies (6 atoms, 192 k-points, bands at 1 k-point): 39 s on 16 vCPUs (AMD EPYC).", "Our DFT code, r²SCAN DFPT Γ-point phonons, permittivity and Born charges with their ground state (6 atoms, 192 k-points, 576-point k-mesh for the density and further k-points of its own for the field's response): 39 s on 16 vCPUs (AMD EPYC).", "pydefect, finite-size charge corrections, 50 runs: 2 to 4 s each on 4 vCPUs, summing to 1.8 min.", "Its runs, timed or not, include those on the perfect crystal, and any on an element, but not those behind its hull of competing phases."]}}